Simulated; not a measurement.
{"formula": "CaRu2P2", "space_group": "I4/mmm", "property": "Bader charges", "method": {"name": "r²SCAN, with Bader's analysis of the density", "program": "our DFT code", "known_error": "In our tests on over 100 crystals, our DFT code's and VASP's mean charges of an element differed by 0.01 e in the median, and by about 0.3 e at most, in perchlorates, where our DFT code's match a calculation with all the electrons."}, "notes": ["A Bader charge is not an oxidation state: in a salt it's usually smaller, and in an alloy it also counts how the atoms share the space.", "Our own script averages the atoms' charges, and gives any maximum of the density on a bond between two like atoms of a non-metal or metalloid to those atoms.", "Electrons between the atoms, as in an electride, count as an atom's unless the density has a maximum there."], "structure": {"cell": {"a": 4.046, "c": 9.887}, "sites": [["Ca", "2a", 0, 0, 0], ["Ru", "4d", 0, 0.5, 0.25], ["P", "4e", 0, 0, 0.365]], "relaxed_in": "r²SCAN", "starting_structure": "a calculated one from the Materials Project"}, "values": {"mean_charges_e": {"Ca": 1.42, "Ru": -0.24, "P": -0.47}, "mean_basin_volumes_Å3": {"Ca": 12.8, "Ru": 17.0, "P": 17.1}}, "ground_state": {"method": "r²SCAN", "program": "our DFT code", "energy_above_hull_meV_per_atom": 0, "magnetic_order": "none"}, "run_times": {"this_property": ["Our DFT code, r²SCAN single point with Bader charges (5 atoms, 1,125 k-points): 11 s on 4 vCPUs (AMD EPYC)."]}}